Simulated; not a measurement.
{"formula": "HfRh2Pd", "space_group": "P4/mmm", "property": "relaxed structure and formation energy", "method": {"name": "r²SCAN", "program": "dft", "known_error": "On alloys and other crystals with few anions or none in our tests, it missed measured formation enthalpies by 0.05 eV per atom and volumes by 1.5% on average. Its competing phases and elements may have used any of our builds. Put on one zero, their energies agreed within 0.13 meV per atom in nine of ten, but about one magnetic run in fifty ended in another state."}, "notes": ["A learned potential took the relaxation's first steps, and DFT finished it. No distortion of lower symmetry was looked for, except any that an order of spins or orbitals brings, so the crystal may be unstable against one.", "The values with spin–orbit coupling rest on a further run, with no atom moved. All the others leave it out.", "The hull is built from a list of measured and predicted phases of these elements, in the same method. Most of those were relaxed by a learned potential and then loosely by DFT, which in a few left the potential's cell as it was.", "In our tests the cohesive energies of 22 transition metals missed by 0.4 eV per atom on average, and a compound carries its elements' errors in proportion.", "The states at the Fermi level are averaged over about 0.1 eV.", "The formation energy is relative to hcp Hf, fcc Rh and fcc Pd (ferromagnetic in r²SCAN, unlike the real metal; the moments lower that metal by about 10 meV per Pd atom).", "Our list of phases has no other structure of this formula, so none was compared."], "values": {"formation_energy_eV_per_atom": -0.775, "energy_above_hull_meV_per_atom": 41, "cohesive_energy_eV_per_atom": 6.11, "band_gap_eV": 0.0, "states_at_fermi_level_per_eV_per_atom": 0.84, "unenhanced_sommerfeld_coefficient_mJ_per_K2_per_mol_of_atoms": 1.98, "density_g_per_cm3": 13.37, "volume_Å3_per_atom": 15.24, "magnetic_order": "none", "formation_energy_with_spin_orbit_eV_per_atom": -0.775, "band_gap_with_spin_orbit_eV": 0.0, "states_at_fermi_level_with_spin_orbit_per_eV_per_atom": 0.83, "dimensions_of_bonding": 3, "is_polar": false, "nearest_neighbours_Å": {"Hf–Rh": 2.77, "Rh–Pd": 2.77}, "neighbours": {"Hf": "8 Rh at 2.77 Å and 4 Pd at 2.81 Å [cuboctahedron]", "Rh": "4 Hf at 2.77 Å, 4 Pd at 2.77 Å and 4 Rh at 2.81 Å [cuboctahedron]", "Pd": "8 Rh at 2.77 Å and 4 Hf at 2.81 Å [cuboctahedron]"}, "shortest_distances_of_other_pairs_Å": {"Hf–Hf": 3.85, "Pd–Pd": 3.85}, "lowest_mixture_of_other_formulas": [{"formula": "HfRh3", "space_group": "Pm-3m", "share_of_atoms": 0.6, "formation_energy_eV_per_atom": -0.779, "structure_is_from": "the Materials Project"}, {"formula": "Hf2RhPd5", "space_group": "Pbam", "share_of_atoms": 0.4, "formation_energy_eV_per_atom": -0.87, "structure_is_from": "Alexandria"}], "energy_above_that_mixture_meV_per_atom": 41}, "structure": {"cell": {"a": 3.977, "c": 3.854}, "sites": [["Hf", "1a", 0, 0, 0], ["Rh", "2e", 0, 0.5, 0.5], ["Pd", "1c", 0.5, 0.5, 0]], "relaxed_in": "r²SCAN", "before_relaxation": {"source": "a calculated one from the Alexandria database", "space_group": "P4/mmm", "cell": {"a": 3.995, "c": 3.908}, "sites": [["Hf", "1a", 0, 0, 0], ["Rh", "2e", 0, 0.5, 0.5], ["Pd", "1c", 0.5, 0.5, 0]]}}, "notes_on_the_results": {"notes": ["No lower state came from starting with parallel or opposed spins."]}, "run_times": {"relaxation_and_ground_state": ["The learned potential PET-MAD, first guess at the structure, which DFT may not use (4 atoms): 13 s on 4 vCPUs (AMD EPYC).", "r²SCAN single point, 17 runs: from 5 s (4 atoms, 588 k-points, light settings) to 21 s (8 atoms, 300 k-points, spin-polarised, light settings) on 4 vCPUs, summing to 3.2 min.", "r²SCAN relaxation (4 atoms, 588 k-points, 5 steps): 7 s on 4 vCPUs (AMD EPYC).", "r²SCAN relaxation (4 atoms, 3,528 k-points, 4 steps): 11 s on 16 vCPUs (AMD EPYC).", "r²SCAN single point with band energies (4 atoms, 686 k-points, bands at 326 k-points): 20 s on 4 vCPUs (AMD EPYC).", "r²SCAN single point with density of states (4 atoms, 2,304 k-points): 17 s on 4 vCPUs (Intel Xeon).", "r²SCAN+SOC single point with density of states (4 atoms, 2,304 k-points): 16 s on 16 vCPUs (AMD EPYC).", "Together these used 24 vCPU-minutes."]}}